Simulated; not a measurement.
{"formula": "LaTi0.75Sc0.25O3", "space_group": "Pnma", "property": "random alloy", "of": {"alloy": "LaTi1-xScxO3", "x": 0.25}, "method": {"name": "r²SCAN+U (U = 1.4 eV on Ti) on a special quasirandom cell of 80 atoms, at 0 K and without the entropy of mixing; the gap is HSE06's without spin–orbit coupling, from that cell's highest filled level to its lowest empty one", "program": "The DFT code, and icet 4.0 for the arrangement", "known_error": "In our tests on seven magnetic oxides of Ti or V, HSE06's gap was 0.9 to 2.2 eV wider than the measured one."}, "notes": ["The gap is that of one small arrangement, whose outermost levels may lie on a few atoms, so it can differ in a larger cell.", "In our tests two codes' mixing energies differed by up to 1.3 meV per atom, which here would be 0.03 eV in the interaction parameter.", "HSE06 can hold up the moments of an open d shell, and open a false gap in a compound that is really a metal, or make a real gap far too wide.", "r²SCAN+U can choose the wrong magnetic order for an end member, or give one to a crystal that really has none.", "The cell holds only 4 Sc atoms, so it is a rough stand-in for a random alloy.", "The distances are means over each shared site's 6 nearest atoms."], "caution": "Some of these results are doubtful; see the notes after them.", "values": {"band_gap_eV": 2.05, "mixing_energy_meV_per_atom": 2.6, "interaction_parameter_eV_per_shared_site": 0.07, "formation_energy_eV_per_atom": -3.66, "net_spin_moment_μB_per_atom": 0.0, "mean_sizes_of_spin_moments_in_atomic_spheres_μB": {"Ti": 0.65}, "density_g_per_cm3": 6.08, "volume_Å3_per_atom": 12.79, "volume_above_vegards_law_percent": 0.0, "mean_nearest_neighbour_distances_Å": {"Ti–O": 2.06, "Sc–O": 2.09}}, "structure": {"cell": {"a": 5.688, "b": 7.975, "c": 5.641}, "sites": [["La", "4c", 0.0502, 0.25, 0.4907], [{"Ti": 0.75, "Sc": 0.25}, "4a", 0, 0, 0], ["O", "4c", 0.4845, 0.25, 0.5892], ["O", "8d", 0.2016, 0.5452, 0.7082]], "relaxed_in": "r²SCAN+U", "starting_structure": "one between the relaxed LaTiO3 and LaScO3, both begun in the structure of LaTiO3, which is a measured one from the Crystallography Open Database"}, "ground_state": {"method": "r²SCAN+U", "program": "dft", "energy_above_hull_meV_per_atom": 3}, "notes_on_the_results": {"notes": ["The cell's spins were started in the antiferromagnetic order that was found for LaTiO3, with its ions' orbitals filled as in the end members. No other start was tried, so a lower state may exist, and a real alloy's spins may be disordered. The mixing energy is taken from each end member's own lowest state, which for LaScO3 has no moments.", "A U can give moments to a compound with one d electron that really has none, as it does the metal SrVO₃, and VO₂, whose ions really pair. An end member here has similarly small moments, so the alloy's values may share that doubt.", "The structure is the supercell's average, in LaTiO3's symmetry, and the atoms lie up to 0.12 Å from its sites. A learned potential took the relaxation's first steps, and DFT finished it.", "The formation energy is relative to double hcp La, Ti's fitted energy, hcp Sc (ferromagnetic in r²SCAN, unlike the real metal; the moments lower that metal by about 40 meV per Sc atom) and O₂'s fitted energy."]}, "run_times": {"this_property": ["r²SCAN+U single point, 11 runs (20 atoms): from 8 s (72 k-points, light settings) to 18 s (90 k-points, spin-polarised, light settings) on 4 vCPUs (AMD EPYC), summing to 2.7 min.", "r²SCAN+U single point, 20 runs (spin-polarised): from 9 s (20 atoms, 72 k-points, light settings) to 35 s (20 atoms, 150 k-points) on 16 vCPUs (AMD EPYC), summing to 6.9 min.", "r²SCAN+U search for the lowest filling of the orbitals, 2 runs (20 atoms, 18 k-points, spin-polarised, light settings): 11 to 94 s each on 4 vCPUs (AMD EPYC).", "r²SCAN+U relaxation, 3 runs (20 atoms, spin-polarised): from 22 s (36 k-points, 8 steps) to 52 s (72 k-points, 9 steps) on 16 vCPUs (AMD EPYC), summing to 1.7 min.", "r²SCAN+U single point with band energies, 2 runs (20 atoms, 150 k-points, spin-polarised): 21 s (bands at 43 k-points) and 26 s (bands at 96 k-points) on 16 vCPUs (AMD EPYC).", "The learned potential PET-MAD, first guess at the structure, which DFT may not use (20 atoms): 11 s on 4 vCPUs (AMD EPYC).", "r²SCAN single point, 3 runs (20 atoms): from 16 s (36 k-points, spin-polarised) to 19 s (150 k-points) on 4 vCPUs (AMD EPYC), summing to 52 s.", "r²SCAN relaxation, 2 runs (20 atoms, 5 steps): 16 s (24 k-points) and 17 s (36 k-points) on 4 vCPUs (AMD EPYC).", "r²SCAN single point with band energies, 3 runs (20 atoms, 150 k-points): from 9 s (bands at 19 k-points) to 12 s (bands at 72 k-points) on 16 vCPUs (AMD EPYC), summing to 31 s.", "The learned potential PET-OMat, relaxations of the shaken end members, with the choice of their supercell (80 atoms): 33 s on 4 vCPUs (Intel Xeon).", "icet and the learned potential PET-OMat, search for a special quasirandom structure, and its relaxation to start DFT from (80 atoms): 31 s on 4 vCPUs (Intel Xeon).", "r²SCAN+U relaxation (80 atoms, 12 k-points, spin-polarised, 6 steps): 4.5 min on 16 vCPUs (AMD EPYC).", "r²SCAN+U single point (80 atoms, 48 k-points, spin-polarised): 8.2 min on 16 vCPUs (AMD EPYC).", "r²SCAN+U single point with band energies, 2 runs (80 atoms, 48 k-points, spin-polarised): 12 min (bands at 22 k-points) and 17 min (bands at 81 k-points) on 16 vCPUs (AMD EPYC).", "HSE06 single point with band energies (80 atoms, 8 k-points, bands at 1 k-point, spin-polarised): 5.0 min on 32 vCPUs (AMD EPYC).", "Together these used 17 vCPU-hours.", "Its runs, timed or not, include those on its pure end members."]}}